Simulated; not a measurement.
{"formula": "CaPtAgGa2", "space_group": "P4/nmm", "property": "optical response and colour of a metal", "method": {"name": "r²SCAN", "program": "dft", "known_error": "In our tests on 21 metals, its reflectance near 633 nm missed the measured one by 4 percentage points in the median, but by 19 to 28 in copper, TiN and AuAl₂, and in an earlier test by 38 in VN."}, "notes": ["The spectrum is that of independent particles, without local fields or spin–orbit coupling. The free electrons' damping isn't calculated, but taken as 0.1 eV. The transitions between bands are smeared by 0.1 eV, and their lifetimes, which would smooth peaks and dips, are left out.", "A reflectance is a flat surface's at normal incidence, and the colour is that of its mirror reflection in daylight. They and ε are means over polarisations. The film is free-standing and has that mean ε, and the sunlight is AM1.5G. The sphere is far smaller than the wavelength, and a value for a range is a mean over photon energy.", "r²SCAN puts the filled d bands of Ag too high, so any transitions from them begin too low, in a true metal by some tenths of an eV.", "The lowest plasmon is taken as the first energy at which ε₁ rises through zero with an ε₂ under 2, or under 5 if that zero is sharp. The strongest peak of energy loss can lie far higher. Over 8 eV ε₁ often grazes zero, so the plasmon can be many eV wide, and another zero could have counted. Its energy hasn't been tested against measurement."], "structure": {"origin_choice": 2, "cell": {"a": 4.26, "c": 10.816}, "sites": [["Ca", "2c", 0.25, 0.25, 0.262], ["Pt", "2c", 0.25, 0.25, 0.6274], ["Ag", "2a", 0.75, 0.25, 0], ["Ga", "2b", 0.75, 0.25, 0.5], ["Ga", "2c", 0.25, 0.25, 0.8543]], "relaxed_in": "r²SCAN", "starting_structure": "a calculated one from the Open Quantum Materials Database"}, "values": {"unscreened_plasma_energy_of_free_electrons_eV": 5.43, "least_unscreened_plasma_energy_over_polarisations_eV": 4.33, "polarisation_of_plasmon_and_onset": "across c", "lowest_plasmon_eV": 11.87, "interband_onset_eV": null, "reflectance_percent": {"450 nm": 63, "550 nm": 70, "633 nm": 70, "650 nm": 70}, "permittivity_at_633_nm": {"ε1": -13, "ε2": 13}, "interband_ε2": {"0.5 eV": 70, "0.75 eV": 45, "1 eV": 46, "1.25 eV": 29, "1.5 eV": 18, "2 eV": 12, "3 eV": 4.7, "5 eV": 6.2}, "plasmonic_quality_−ε1/ε2_at_633_nm": 1.0, "colour_CIELAB": {"L*": 86, "a*": -2, "b*": 5, "C*": 5}, "sunlight_absorbed_by_an_opaque_piece_percent": 28, "daylight_through_a_10_nm_film_percent": 34, "width_of_hyperbolic_range_eV": 0.0, "absorption_of_a_small_sphere_in_water_um2_per_um3": {"400 to 700 nm": 28, "700 to 1350 nm": 4.1}, "mean_interband_ε2_from_800_to_2500_nm": 39}, "ground_state": {"method": "r²SCAN", "program": "dft", "energy_above_hull_meV_per_atom": 24, "magnetic_order": "none"}, "notes_on_the_results": {"notes": ["The free electrons' plasma energy is 5.43 eV (5.9 across c and 4.3 along c). The plasmon is given for light polarised across c, where the crystal conducts best. That polarisation's ε₁ first rises through zero at 4.35 eV, but with an ε₂ of 4.7 that is too damped to count as a plasmon. With such a loss a zero counts only if its width is under a fifth of its energy, and this one's width is 2.59 eV. The lowest zero that is sharp, or has little loss, is the plasmon at 11.87 eV.", "Up to 8 eV, the mean ε₂ of the transitions between bands has a local peak of 6.2 at 5.0 eV. For light polarised across c, the ε₂ of the transitions between bands is already over 1 at 0.3 eV, the lowest energy that is looked at, so no onset is given. A clear window, in which it stays under 1 just above the plasmon, is looked for only where the plasmon lies under 5 eV.", "At 633 nm, by axis, ε is −9.2 + 12i across c and −21 + 14i along c. Depending on the polarisation, it reflects 65% across c and 80% along c, a contrast of 16 points by the unrounded values.", "Between 0.5 and 5 eV, a small sphere of it in water absorbs with its most prominent peak at 3.14 eV, where its cross-section for each volume is 80 μm² per μm³ and ε is −3.3 + 3.0i for the polarisation that absorbs most. The sphere's plasmon needs ε₁ near −3.5 and a small ε₂.", "From 4.36 eV to 5.00 eV, ε₁ is negative for one polarisation and positive for another. But to count as hyperbolic it has to be larger in size than ε₂ in both, and no such range is 0.05 eV wide. Within that stretch it comes nearest at 4.81 eV, where ε is 0.91 + 6.0i across c and −0.96 + 6.3i along c."]}, "run_times": {"this_property": ["r²SCAN single point with independent-particle optics (10 atoms, 294 k-points, 147-point k-mesh for the optics, 155 bands, k·p interpolation between the k-points): 74 s on 4 vCPUs (AMD EPYC)."]}}